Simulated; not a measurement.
{"formula": "CaBr2·6H2O", "space_group": "P321", "property": "point defect", "of": {"defect": "N on O's site", "site": ["O", "3e", 0.3015, 0, 0]}, "method": {"name": "r²SCAN+rVV10 supercell at one k-point, searched from several starting structures in PBEsol, corrected for its size, and set against HSE06's band edges", "program": "VASP 6.6.1, with our DFT code for the band edges and the permittivity, and pydefect 0.10.1 for the correction", "known_error": "Twenty-four acceptors' levels were 0.26 eV from measured ones on average, and mostly too deep; formation energies were 0.5 eV off for Schottky and Frenkel pairs, nearly all in halides, and a like calculation of neutral oxygen vacancies was 0.8 eV off."}, "notes": ["Charges from +1 to −1 were calculated, in a supercell of 126 atoms whose images lie 11.2 Å apart. There, at one mean-value k-point, away from Γ, VASP relaxed twelve defect structures with PBEsol, and then, with r²SCAN+rVV10, the best at each charge that the defect held. A relaxation stops, often at its first step in the second functional, once it is predicted to gain under 4 meV more in the first or 8 meV in the second, and that gain is counted. One that runs out of steps may have up to 50 meV left. The size correction (after Kumagai and Oba) uses a static permittivity of 5.4 to 9.3 by axis. Of two sites it is on the one that is lowest at a charge of −1, by 0.72 eV in PBEsol. Its other charges were started only there, and on another site its levels may differ.", "The remaining notes are on the crystal's structure and ground state.", "The gap in r²SCAN+rVV10 is typically 20 to 30% too narrow, by our tests."], "caution": "Some of these results are doubtful; see the notes after them.", "values": {"host_band_gap_eV": 5.37, "stable_charges": [1, 0, -1], "transition_levels": [{"charges": "+1/0", "above_valence_band_eV": 1.34, "below_conduction_band_eV": 4.03}, {"charges": "0/-1", "above_valence_band_eV": 1.57, "below_conduction_band_eV": 3.8}], "formation_energy_with_fermi_level_at_valence_band_top_eV": {"+1": 1.84, "0": 3.19, "-1": 4.76}, "formation_energy_with_fermi_level_in_mid_gap_eV": 2.07, "growth_for_these_energies": {"favours_the_defect": "most", "chemical_potentials_from_elements_at_0_K_eV": {"N": -1.03, "O": -1.81}, "in_equilibrium_with": ["Br₂ gas at 1000 K and 1 bar", "H₂ gas at 1000 K and 1 bar", "N₂ gas at 1000 K and 1 bar", "solid Ca(OH)Br from OQMD"]}, "unpaired_electrons": {"+1": 0, "0": 1, "-1": 0}, "capture_of_a_carrier": {"charge_before": 0, "captures": "electron", "zero_phonon_line_eV": 3.8, "relaxation_energy_eV": 2.59, "mean_phonon_energy_meV": null, "huang_rhys_factor": null, "classical_barrier_to_nonradiative_capture_eV": null, "emission_peak_if_radiative_eV": 1.21, "emission_width_at_300_K_eV": 0.98}}, "structure": {"cell": {"a": 8.053, "c": 3.903}, "sites": [["Ca", "1a", 0, 0, 0], ["O", "3e", 0.3015, 0, 0], ["O", "3f", 0.7952, 0, 0.5], ["H", "6g", 0.0968, 0.4229, 0.0984], ["H", "6g", 0.1097, 0.7759, 0.5286], ["Br", "2d", "1/3", "2/3", 0.4447]], "relaxed_in": "r²SCAN+rVV10", "starting_structure": "a measured one from the Crystallography Open Database"}, "ground_state": {"method": "r²SCAN+rVV10", "program": "our DFT code", "energy_above_hull_meV_per_atom": 0, "magnetic_order": "none"}, "notes_on_the_results": {"notes": ["Aligned by the mean electrostatic potential, HSE06's valence-band top lies 0.44 eV below r²SCAN+rVV10's, and its conduction-band bottom 0.38 eV above r²SCAN+rVV10's, whose gap is 4.54 eV with the supercell's settings. Unless it is said below, a deep level stays put while those edges move, so its depth changes by that edge's shift.", "At a charge of −1, it has 3 H at 1.03 Å, where O had 2 H at 0.97 Å, and one H atom has moved 1.7 Å towards the defect's site. At a charge of 0, with one unpaired electron and 84% of the atoms' spin on one N, it has 2 H at 1.03 Å, where O had 2 H at 0.97 Å, and 2 H atoms have moved 0.9 to 1.0 Å off their sites. At a charge of +1, it has 2 H at 1.03 Å, where O had 2 H at 0.97 Å, and lies 0.8 Å off the site, and 2 H atoms have moved 1.1 Å off their sites.", "At a charge of 0 the defect can capture an electron from the conduction-band bottom, which frees 3.80 eV. The atoms then rearrange, by 5.8 amu^½ Å in mass-weighted distance, and give 2.59 eV to phonons, so the emission peaks at 1.21 eV. Of that relaxation, 0.43 eV is the correction for the cell's size, mostly for the ions' polarisation beyond it. The motion and its forces are only those within the cell. An atom moves by 1.5 Å or more, so that distance is too long if a like site lies nearer. By the forces that set off that motion, the phonons' mean energy is 50 meV, and so the Huang–Rhys factor is 52. That makes the band 0.85 eV wide at half its height in the cold, and 0.98 eV at 300 K. The two states' parabolas cross 0.14 eV up, which is the classical barrier to capture without light. Any error in HSE06's gap passes into these energies. One pair of parabolas doesn't describe so long a move, so the phonons' energy, the Huang–Rhys factor and the barrier can't be trusted. In our tests in GaN, this method's emission peaks were 0.15 to 0.9 eV too low.", "Br₂, H₂, N₂ and O₂ are taken as no richer than at 1000 K and 1 bar, and all else is at 0 K. With the Fermi level less than 0.61 eV below the conduction-band bottom its energy is below zero, so it would form until it had pushed the Fermi level back.", "The charge 0 is stable by only 0.12 eV, which is within this method's error, so it may not be stable at all. Only the nearest neighbours are listed, so longer bonds may be left out. HSE06 often makes so wide a gap too narrow, by a few tenths of an eV or, in the widest, by over 2 eV, so levels may lie further from one edge or both than is given, and one just inside the true gap may be missed. The edges' error also passes into the formation energies of charged states, and of those with a shallow or localised carrier.", "The remaining notes are on the crystal's structure and ground state.", "Its volume ends 5% smaller than in the measured structure from which it began. The calculation leaves out thermal and zero-point expansion."]}, "run_times": {"this_property": ["Our DFT code, r²SCAN single point, 2 runs (21 atoms): 8 s (45 k-points) and 10 s (250 k-points) on 4 vCPUs (AMD EPYC).", "Our DFT code, r²SCAN single point with band energies (21 atoms, 45 k-points, bands at 71 k-points): 7 s on 16 vCPUs (AMD EPYC).", "Our DFT code, r²SCAN single point with band energies (21 atoms, 45 k-points, bands at 4 k-points): 9 s on 4 vCPUs (AMD EPYC).", "Our DFT code, HSE06 single point (21 atoms, 36 k-points): 20 s on 16 vCPUs (Intel Xeon).", "Our DFT code, r²SCAN single point with band energies (21 atoms, 128 k-points, bands at 4 k-points): 12 s on 4 vCPUs (AMD EPYC).", "Our DFT code, r²SCAN DFPT Γ-point phonons, permittivity and Born charges with their ground state (21 atoms, 45 k-points, further k-points of its own for the field's response): 29 s on 16 vCPUs (AMD EPYC).", "pydefect, finite-size charge corrections, 13 runs: 2 to 4 s each on 4 vCPUs, summing to 37 s.", "Its runs, timed or not, include those on the perfect crystal, and any on an element, but not those behind its hull of competing phases."]}}